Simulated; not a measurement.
{"formula": "C3H11NO7P2Zn", "space_group": "P-1", "property": "band gap", "method": {"name": "HSE06, without phonons or spin–orbit coupling, but for the values that name the coupling", "program": "dft"}, "structure": {"cell": {"a": 7.507, "b": 7.834, "c": 8.453, "alpha": 89.98, "beta": 64.74, "gamma": 82.3}, "sites": [["N", "2i", 0.1002, 0.2541, 0.2802], ["H", "2i", -0.0011, 0.3447, 0.0952], ["H", "2i", 0.0132, 0.0544, 0.1741], ["H", "2i", 0.0765, 0.2957, 0.4065], ["H", "2i", 0.1125, -0.0109, 0.3265], ["H", "2i", 0.1328, 0.8929, 0.5965], ["H", "2i", 0.1762, 0.6129, 0.6835], ["H", "2i", 0.2552, 0.7265, -0.0101], ["H", "2i", 0.3005, 0.627, 0.3381], ["H", "2i", 0.3364, 0.1416, 0.0468], ["H", "2i", 0.361, 0.3505, 0.1063], ["H", "2i", 0.4566, 0.4735, 0.3471], ["Zn", "2i", 0.4182, 0.2301, 0.6373], ["C", "2i", 0.0205, 0.6125, 0.7751], ["C", "2i", 0.0169, 0.0882, 0.2974], ["C", "2i", 0.3172, 0.2269, 0.1569], ["P", "2i", 0.0318, 0.609, 0.221], ["P", "2i", 0.4858, 0.1386, 0.2512], ["O", "2i", 0.0664, 0.6517, 0.3787], ["O", "2i", 0.142, 0.2797, 0.7936], ["O", "2i", 0.2231, 0.6084, 0.0476], ["O", "2i", 0.3102, 0.8783, 0.9002], ["O", "2i", 0.4257, 0.9688, 0.3311], ["O", "2i", 0.4417, 0.5954, 0.318], ["O", "2i", 0.4536, 0.273, 0.3984]], "relaxed_in": "r²SCAN+rVV10", "starting_structure": "a measured one from the Crystallography Open Database"}, "values": {"band_gap_eV": 6.96, "gap_type": "direct", "valence_top_at": "Γ", "conduction_bottom_at": "Γ", "least_direct_gap_eV": 6.96, "band_gap_with_spin_orbit_eV": 6.96}, "ground_state": {"method": "r²SCAN+rVV10", "program": "dft", "energy_above_hull_meV_per_atom": 112, "band_gap_eV": 5.59, "magnetic_order": "none"}, "notes_on_the_results": {"notes": ["Spin–orbit coupling doesn't change the gap in r²SCAN on this structure, and so is taken not to change HSE06's."], "on_the_method": {"known_error": "In our tests on 19 crystals other than halides to which it gave over 6 eV, HSE06 missed the measured gap, mostly an edge of absorption, by 0.65 eV on average, and was usually too narrow."}}, "run_times": {"this_property": ["HSE06 single point with band energies (50 atoms, 18 k-points, bands at 7 k-points): 54 s on 16 vCPUs (AMD EPYC).", "r²SCAN single point, 2 runs (50 atoms): 10 s (3×3×3 k-mesh) and 22 s (100 k-points) on 16 vCPUs (AMD EPYC).", "r²SCAN single point with band energies, 2 runs (50 atoms, 3×3×3 k-mesh): 13 s (bands at 30 k-points) and 31 s (bands at 106 k-points) on 16 vCPUs (AMD EPYC).", "r²SCAN+SOC single point with band energies (50 atoms, 3×3×3 k-mesh, with a search for the band edges over many further k-points): 29 s on 16 vCPUs (AMD EPYC).", "Together these used 42 vCPU-minutes.", "Of these, the runs added for a study of the band edges with spin–orbit coupling (methods run: r²SCAN, r²SCAN+SOC) used 28 vCPU-minutes.", "A calculation may also rest on runs that weren't added for it."]}}